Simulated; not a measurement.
{"formula": "Mn5FeO12", "space_group": "C2/m", "property": "orbital make-up of the electronic states", "method": {"name": "r²SCAN+U+rVV10 (U = 1.7 eV on Mn and 2.5 eV on Fe), with Löwdin's projections of the states", "program": "our DFT code", "known_error": "In our tests on eleven compounds of Cr to Ni, VASP's U, which acts on other orbitals than our DFT code's, gave the d states 1 to 9 points more of the valence edge, in one made the lowest empty state another band's, and moved the d states' centre up by up to 0.4 eV and the anion's p down by up to 0.6 in the five where those were compared, while another choice of orbitals often changes a share by 10 to 60% of itself."}, "notes": ["Our DFT code projects the states on free atoms' orbitals, made orthogonal by Löwdin's method, and our own script averages over energy, so counts and shares are approximate.", "A shell's centre is the mean energy of the middle 80% of its filled states, over all its element's atoms, and its marks are the means around their 10% and 90% points. Its count includes its share of the bonds, so a formally empty shell has one too.", "What a shell has below the lowest energy that is counted, as in the 2s bands of N, O and F, is left out, so its count can be short.", "Energies are from the valence-band top, and states are counted down to −12 eV. A shell may have gaps between its marks, so its centre is a mean and needn't be a level. Weight in a distant band can pull a mark far out, and the centre too.", "The U lowers the filled states of the shell that it acts on and raises the empty ones, so these figures depend on its size.", "The shares of the highest filled and the lowest empty state are means over any states that are degenerate with them. Those within 0.3 eV can differ, since a flatter band nearby can outweigh that state.", "The rest of the states lies in shells that aren't named, such as most elements' outer s, or in no orbital, as between the atoms. Most metals' empty p shells aren't projected on, so their neighbours' counts and shares take in part of that weight.", "The remaining notes are on the crystal's structure and ground state.", "In our tests on oxides, the gap in r²SCAN with a U missed measured ones by 0.5 eV on average, and was about as often too wide as too narrow.", "r²SCAN+U+rVV10 can choose the wrong magnetic order, or give one to a crystal that really has none."], "caution": "The crystal's structure or ground state is in some doubt; see the notes after the results.", "values": {"filled_shells": {"Mn 3d": {"electrons_per_atom": 4.8, "centre_eV": -4.01, "lower_mark_eV": -6.2, "upper_mark_eV": -1.5}, "Fe 3d": {"electrons_per_atom": 5.8, "centre_eV": -3.9, "lower_mark_eV": -6.3, "upper_mark_eV": -0.6}, "O 2p": {"electrons_per_atom": 4.8, "centre_eV": -3.06, "lower_mark_eV": -5.5, "upper_mark_eV": -0.9}}, "shares_within_0.3_eV_of_the_valence_band_top_percent": {"O 2p": 68, "Fe 3d": 21, "Mn 3d": 9, "the rest": 2}, "shares_within_0.3_eV_of_the_conduction_band_bottom_percent": {"O 2p": 40, "Fe 3d": 34, "Mn 3d": 20, "the rest": 6}, "shares_of_the_highest_filled_state_percent": {"Fe 3d": 50, "O 2p": 45, "Mn 3d": 4, "the rest": 1}, "shares_of_the_lowest_empty_state_percent": {"O 2p": 39, "Fe 3d": 27, "Mn 3d": 27, "the rest": 8}, "other_spins_edge_below_the_valence_band_top_eV": 0.17, "other_spins_edge_above_the_conduction_band_bottom_eV": 0.2, "top_and_bottom_have_opposite_spins": true}, "structure": {"cell": {"a": 4.956, "b": 8.557, "c": 8.971, "beta": 79.42}, "sites": [["Mn", "2a", 0, 0, 0], ["Mn", "4g", 0, 0.3333, 0], ["Mn", "4h", 0, 0.1666, 0.5], ["Fe", "2d", 0, 0.5, 0.5], ["O", "4i", 0.1308, 0, 0.607], ["O", "4i", 0.2973, 0, 0.1075], ["O", "8j", 0.2026, 0.1667, 0.8924], ["O", "8j", 0.1306, 0.3349, 0.6073]], "relaxed_in": "r²SCAN+U+rVV10 (U = 1.7 eV on Mn and 2.5 eV on Fe)", "starting_structure": "a calculated one from the Materials Project"}, "ground_state": {"method": "r²SCAN+U+rVV10", "program": "our DFT code", "energy_above_hull_meV_per_atom": 122, "magnetic_order": "ferromagnetic"}, "notes_on_the_results": {"notes": ["The remaining notes are on the crystal's structure and ground state.", "The electrons with a U may settle in several states, and this is the lowest that a search found in this cell."]}, "run_times": {"this_property": ["Our DFT code, r²SCAN+U+rVV10 single point with density of states (18 atoms, 108 k-points, 1,183-point k-mesh for the density of states, spin-polarised): 1.7 min on 16 vCPUs (AMD EPYC)."]}}